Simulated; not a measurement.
{"formula": "Ba2CoSi2O7", "space_group": "P-42_1m", "property": "pair of antisites", "of": {"defect": "Co and Si on each other's sites", "charge": 0}, "method": {"name": "r²SCAN+U (U = 2.3 eV on Co) supercell, relaxed in a fixed cell", "program": "dft", "known_error": "It wasn't checked against measurement; in our tests larger cells changed it by up to 0.52 eV, and may change it by more where the two atoms aren't neighbours or leave their sites."}, "notes": ["Two nearby atoms of unlike elements, from among Ba, Co and Si, were exchanged in an antiferromagnetic supercell of 96 atoms that repeats every 11.7 Å, and all atoms were relaxed in the fixed cell.", "Only the neutral defect was calculated, though in a crystal with a gap a charged one may cost less.", "The remaining notes are on the crystal's structure and ground state.", "In our tests on oxides, the gap in r²SCAN with a U missed measured ones by 0.5 eV on average, and was about as often too wide as too narrow.", "r²SCAN+U can choose the wrong magnetic order, or give one to a crystal that really has none."], "caution": "Some of these results are doubtful; see the notes after them.", "structure": {"cell": {"a": 8.239, "c": 5.415}, "sites": [["Ba", "4e", 0.1653, 0.6653, 0.4907], ["Co", "2a", 0, 0, 0], ["Si", "4e", 0.3636, 0.8636, 0.0419], ["O", "2c", 0, 0.5, 0.8632], ["O", "4e", 0.3602, 0.8602, 0.7459], ["O", "8f", 0.078, 0.1962, 0.8222]], "relaxed_in": "r²SCAN+U (U = 2.3 eV on Co)", "starting_structure": "a measured one from the Crystallography Open Database"}, "values": {"energy_to_exchange_two_nearby_atoms_eV": 2.46}, "ground_state": {"method": "r²SCAN+U", "program": "dft", "energy_above_hull_meV_per_atom": 0, "magnetic_order": "antiferromagnetic"}, "notes_on_the_results": {"notes": ["The cheapest pair is Co–Si (3.21 Å), whose exchange takes 2.46 eV.", "The mean distance to the atoms that were nearest to each site goes from 1.99 to 1.66 Å with Si on Co's site (4 O) and from 1.64 to 1.99 Å with Co on Si's site (4 O, which end at 1.88 to 2.19 Å). The distances that shorten by 0.4 Å or more, to under 3.6 Å, are 4 O–O from 3.12 to 2.65 Å and 2 O–O from 3.48 to 2.82 Å.", "The exchanged atoms' moments: Co +2.4 μB, against +2.5 on its own site. Each is counted in a sphere whose size follows the atom's shortest bond, so part of a change can come from that. The crystal's gap in r²SCAN+U is 3.85 eV, and the swap leaves 3.0 electrons in it, about 0.4 eV above the valence band, and 1.0 electrons in it, about 0.9 eV above the valence band. Its empty levels lie down to about 0.3 eV under the conduction band, and further filled levels lie up to about 0.2 eV above the valence band.", "With a U, electrons can settle in several states. Those beside the swap weren't fully searched, and no start moved an electron between atoms, so a lower state may have been missed.", "A learned potential (PET-OMat) gave DFT its first guesses, and found no other low minimum by pushing the atoms around this pair, leaving aside any in which it goes back. Also relaxed: Ba–Co (4.06 Å), 0.81 eV higher; Ba–Co (4.13 Å), 0.94 eV higher. Further pairs were relaxed only with that potential, which puts Ba–Si (3.81 Å), Ba–Si (3.35 Å), Ba–Si (3.77 Å) and Ba–Si (3.56 Å) higher, though it can misrank them."]}, "run_times": {"this_property": ["The learned potential PET-OMat, relaxations of a supercell with an antisite pair (96 atoms, 7 defect positions): 3.0 min on 16 vCPUs (AMD EPYC).", "r²SCAN+U relaxation in a fixed cell, 4 runs (96 atoms, 9 k-points, spin-polarised): from 2.2 min (6 steps) to 3.1 min (5 steps) on 16 vCPUs (AMD EPYC), summing to 11 min.", "r²SCAN+U single point, 5 runs (spin-polarised): from 13 s (24 atoms, 64 k-points) to 2.0 min (96 atoms, 16 k-points) on 16 vCPUs (AMD EPYC), summing to 7.8 min.", "r²SCAN+U single point (24 atoms, 36 k-points, spin-polarised): 30 s on 4 vCPUs (AMD EPYC).", "Together these used 5.7 vCPU-hours.", "Its runs, timed or not, include those on the perfect crystal."]}}